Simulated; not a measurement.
{"formula": "AgCuGaF6", "space_group": "C2/c", "property": "band gap", "method": {"name": "HSE06, without phonons or spin–orbit coupling", "program": "dft", "known_error": "In our tests on 44 magnetic insulators of 3d metals, HSE06 missed the measured gap, mostly an edge of absorption, by 0.7 eV on average, and was usually too wide."}, "notes": ["HSE06's band edges were sought on its k-mesh, at points where the ground state's bands lie at or near their edges, and where its own levels pointed to a narrower gap. So a place that symmetry doesn't fix is usually taken from those bands, and is only rough.", "Excitations within a partly filled d shell can absorb light far below this gap.", "Coordinates of k are in the reciprocal axes of the conventional cell.", "The remaining notes are on the crystal's structure and ground state.", "r²SCAN can choose the wrong magnetic order, or give one to a crystal that really has none."], "caution": "The crystal's structure or ground state is in some doubt; see the notes after the results.", "structure": {"cell": {"a": 5.409, "b": 8.794, "c": 10.287, "beta": 91.47}, "sites": [["Ag", "4a", 0, 0, 0], ["Cu", "4e", 0, 0.3309, 0.25], ["Ga", "4e", 0, 0.6686, 0.25], ["F", "8f", 0.1244, 0.4998, 0.8519], ["F", "8f", 0.151, 0.193, 0.8623], ["F", "8f", 0.1947, 0.1785, 0.3428]], "relaxed_in": "r²SCAN", "starting_structure": "a calculated one from the Alexandria database"}, "values": {"band_gap_eV": 3.34, "gap_type": "indirect", "valence_top_at": "near k = (0.2, 0, 0.25)", "conduction_bottom_at": "zone-boundary point k = (0, 1, 0.5)", "least_direct_gap_eV": 3.41, "least_direct_gap_at": "zone-boundary point k = (0, 1, 0)", "sizes_of_the_largest_moments_within_atomic_spheres_μB": {"Cu": 0.83}}, "ground_state": {"method": "r²SCAN", "program": "dft", "energy_above_hull_meV_per_atom": 34, "band_gap_eV": 0.91, "magnetic_order": "antiferromagnetic", "kind_of_order_is_decided_in_this_method": false}, "notes_on_the_results": {"notes": ["The remaining notes are on the crystal's structure and ground state.", "The crystal's relaxation began in space group P-31c with 18 atoms in the primitive cell, and didn't keep that symmetry.", "The magnetic order is undecided, since the lowest states are too close to rank with confidence.", "The gap depends on the order: in r²SCAN and on the same k-points, another state, with a net moment of 1.0 μB per formula unit, has a gap that is 0.08 eV narrower.", "Against the structure on which the magnetic orders were first compared, the lowest one's relaxation strains the crystal by up to 4.0% and shifts atoms by up to 0.14 Å."]}, "run_times": {"this_property": ["HSE06 single point with band energies (18 atoms, 30 k-points, bands at 6 k-points, spin-polarised): 2.0 min on 16 vCPUs (AMD EPYC)."]}}